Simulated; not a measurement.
{"material": "Fm-3m NbC(100) on Pm-3m LaZn(110)", "family": "joints between two conductors", "design": {"substrate": "LaZn", "film": "NbC", "fit": 1}, "method": "One abrupt interface between two stoichiometric slabs in vacuum, at 0 K, with the film strained to the substrate. Indices are on the axes of each space group's standard setting. Each crystal was relaxed beforehand in r²SCAN+rVV10 in VASP. The learned potential PET-MAD ranked its faces and endings, and with D3 chose the arrangement, and but for magnetic metals and some other magnets set the film's thinning and inner displacements and each slab's far face, which DFT holds as they are. r²SCAN+rVV10 in our DFT code (PAW, 480 eV, dipole correction) relaxed up to 6 Å on each side of the interface, and the same atoms of each slab alone, for up to three pairs of endings. The values are those of the pair with the highest work of separation less the cost of its two cuts, which is the potential's less what the bare slabs gain in DFT.", "check_against_measurements": {"summary": "The works were compared with published values for 30 pairs. The 6 pairs of solid elements, whose values rest on estimated surface energies, were 0.27 J/m² off (root mean square), but the 24 of a metal on a carbide, nitride or boride, mostly measured as liquid drops and then raised by 28% (the median by which the solid metals' calculated surface energies exceed their liquids' measured surface tensions), were 1.3 J/m² too high on average, and their differences hardly beat predicting none (1.15 against 1.26 J/m²). The work functions of 41 faces, nearly all of elements, were 0.31 eV off, and 0.11 eV too low on average. Works between other compounds, and the distance, are unchecked. About a fifth of the library was added after this comparison: most of its magnets, ordered alloys and semimetals, every crystal of over 24 atoms, and those with Pr, Nd or a noble gas.", "properties": {"work of separation": {"bar": "missed, with an error in a change of 1.18 J/m², against a bar of 0.45 and 1.44 for predicting no change", "least_change_taken_as_resolved": "1.45 J/m²"}, "contact potential": {"bar": "missed, with an error in a change of 0.41 eV, against a bar of 0.30 and 0.82 for predicting no change", "least_change_taken_as_resolved": "0.45 eV"}}}, "warnings": ["Nothing tests how far the two crystals would react in time, or whether this interface could be grown. Other faces, endings or oxygen contents can give very different values."], "substrate": {"formula": "LaZn", "space_group": "Pm-3m", "lattice_lengths_A": [3.736, 3.736, 3.736], "face": "(110)", "cells_in_the_ending": 1, "outer_planes_before_relaxing": "LaZn, LaZn at 2.6 Å", "on_the_relaxed_bare_face": "each element's outermost atom lies at a depth of 0.0 Å for La and 0.2 Å for Zn", "bare_work_function_eV": 3.11}, "film": {"formula": "NbC", "space_group": "Fm-3m", "lattice_lengths_A": [4.475, 4.475, 4.475], "face": "(100)", "cells_in_the_ending": 1, "outer_planes_before_relaxing": "NbC, NbC at 2.2 Å", "on_the_relaxed_bare_face": "each element's outermost atom lies at a depth of 0.0 Å for C and 0.2 Å for Nb", "note": "The lattice lengths are the unstrained crystal's, and the bare levels the strained film's.", "bare_work_function_eV": 3.72}, "fit": "6 cells of NbC(100) on 3 of LaZn(110), with [011] along [1-11], in 59.2 Å² and 102 atoms; the film is strained by +2.3% and −3.6% in the plane and +0.4% along its normal", "values": {"work_of_separation_J_per_m2": 2.22, "shortest_distance_across_A": 2.08, "contact_potential_eV": 0.61}, "standard_errors": {}, "definitions": {"work_of_separation_J_per_m2": "The energy to part the interface into two relaxed slabs, with the film still strained.", "shortest_distance_across_A": "The shortest distance between an atom of the substrate and one of the film.", "contact_potential_eV": "The film's work function less the substrate's, on the bare faces that join."}, "search": ["the learned potential PET-MAD, with D3's dispersion, relaxed 32 placings, and has a work of separation of 2.34 J/m² for this one", "LaZn ends, before relaxing and in one cell of its face, in LaZn, LaZn at 2.6 Å", "NbC ends, before relaxing and in one cell of its face, in NbC, NbC at 2.2 Å"], "other_endings": [], "bonding": "shortest distance across 2.08 Å (C–Zn, the film's atom first); contacts within 1.17 times their covalent radii and 0.7 Å of both atoms' shortest: C–Zn 5.1 per nm² at 2.08–2.17 Å, C–La 5.1 per nm² at 2.57–2.62 Å", "structure": {"cell_A": [[3.736, 5.284, 0.0], [-7.473, 5.284, 0.0], [0.0, 0.0, 38.4]], "symbols": "La Zn La Zn La Zn La Zn La Zn La Zn La Zn La Zn La Zn La Zn La Zn La Zn La Zn La Zn La Zn Nb C Nb C Nb C Nb C Nb C Nb C Nb C Nb C Nb C Nb C Nb C Nb C Nb C Nb C Nb C Nb C Nb C Nb C Nb C Nb C Nb C Nb C Nb C Nb C Nb C Nb C Nb C Nb C Nb C Nb C Nb C Nb C Nb C Nb C Nb C Nb C", "substrate_atoms": 30, "positions_from_the_learned_potential_A": [[-3.74, 5.27, 7.09], [-1.86, 7.91, 7.22], [-3.73, 7.93, 9.78], [-1.86, 5.29, 9.6], [-3.74, 5.28, 12.33], [-1.87, 7.93, 12.33], [-4.08, 8.05, 15.05], [-1.89, 5.3, 14.72], [-3.2, 6.01, 17.38], [-1.15, 8.51, 17.96], [-3.74, 10.55, 7.09], [-5.6, 7.91, 7.22], [0.0, 2.64, 9.78], [-5.6, 5.29, 9.6], [0.0, 0.0, 12.33], [-5.6, 7.93, 12.33], [-0.27, 2.51, 15.02], [-5.55, 5.33, 14.8], [-7.3, 5.29, 17.32], [-5.52, 7.96, 17.96], [-0.0, 5.27, 7.09], [-1.86, 2.63, 7.22], [-3.73, 2.64, 9.78], [1.87, 5.29, 9.6], [0.0, 5.28, 12.33], [-1.87, 2.64, 12.33], [-0.21, 7.99, 15.1], [1.63, 5.3, 14.89], [-0.28, 4.7, 17.35], [-2.3, 2.23, 17.85], [-4.87, 3.55, 31.09], [-3.31, 8.4, 31.31], [-3.31, 8.4, 28.96], [-4.87, 3.55, 29.02], [-4.87, 3.55, 26.76], [-3.31, 8.4, 26.76], [-3.32, 8.4, 24.49], [-4.87, 3.55, 24.52], [-4.87, 3.55, 22.29], [-3.32, 8.4, 22.26], [-3.32, 8.38, 20.14], [-4.87, 3.56, 20.0], [-2.38, 1.79, 31.09], [-0.82, 6.63, 31.31], [-0.82, 6.64, 28.96], [-2.38, 1.79, 29.02], [-2.38, 1.79, 26.76], [-0.82, 6.64, 26.76], [-0.83, 6.63, 24.49], [-2.38, 1.79, 24.51], [-2.38, 1.8, 22.28], [-0.82, 6.64, 22.28], [-0.81, 6.64, 20.15], [-2.38, 1.79, 19.93], [-7.36, 5.32, 31.09], [1.67, 4.87, 31.31], [1.67, 4.88, 28.96], [-7.36, 5.31, 29.02], [-7.36, 5.31, 26.76], [1.67, 4.87, 26.76], [1.66, 4.87, 24.5], [-7.37, 5.31, 24.5], [-7.36, 5.32, 22.25], [1.67, 4.88, 22.27], [1.68, 4.88, 20.16], [-7.36, 5.31, 19.91], [-3.0, 6.2, 31.09], [-5.18, 5.75, 31.31], [-5.18, 5.76, 28.96], [-3.0, 6.2, 29.02], [-3.0, 6.2, 26.76], [-5.18, 5.76, 26.76], [-5.19, 5.76, 24.5], [-3.01, 6.19, 24.51], [-3.0, 6.2, 22.25], [-5.18, 5.75, 22.28], [-5.19, 5.75, 20.16], [-3.01, 6.18, 19.95], [-0.51, 4.43, 31.09], [-2.69, 3.99, 31.31], [-2.69, 3.99, 28.96], [-0.51, 4.43, 29.02], [-0.51, 4.43, 26.76], [-2.69, 3.99, 26.76], [-2.69, 4.0, 24.49], [-0.51, 4.43, 24.51], [-0.51, 4.44, 22.25], [-2.69, 3.99, 22.27], [-2.7, 4.0, 20.15], [-0.5, 4.45, 19.94], [-5.49, 7.96, 31.09], [-0.2, 2.23, 31.31], [-0.2, 2.23, 28.96], [-5.49, 7.96, 29.02], [-5.49, 7.96, 26.76], [-0.2, 2.23, 26.76], [-0.2, 2.23, 24.48], [-5.5, 7.95, 24.52], [-5.5, 7.96, 22.28], [-0.21, 2.24, 22.25], [-0.2, 2.25, 20.12], [-5.5, 7.96, 20.01]], "relaxed_positions_A": [[-3.74, 5.27, 7.09], [-1.86, 7.91, 7.22], [-3.73, 7.93, 9.78], [-1.86, 5.29, 9.6], [-3.74, 5.28, 12.33], [-1.87, 7.93, 12.33], [-3.76, 8.03, 15.08], [-1.86, 5.31, 14.75], [-3.36, 5.85, 17.45], [-1.33, 8.33, 17.92], [-3.74, 10.55, 7.09], [-5.6, 7.91, 7.22], [0.0, 2.64, 9.78], [-5.6, 5.29, 9.6], [0.0, 0.0, 12.33], [-5.6, 7.93, 12.33], [0.01, 2.57, 15.09], [-5.48, 5.33, 14.88], [-7.44, 5.3, 17.44], [-5.58, 7.94, 18.02], [-0.0, 5.27, 7.09], [-1.86, 2.63, 7.22], [-3.73, 2.64, 9.78], [1.87, 5.29, 9.6], [0.0, 5.28, 12.33], [-1.87, 2.64, 12.33], [-0.01, 7.95, 15.07], [1.75, 5.27, 14.88], [-0.32, 4.76, 17.44], [-2.38, 2.29, 17.91], [-4.95, 3.54, 31.16], [-3.4, 8.39, 31.38], [-3.4, 8.39, 29.03], [-4.95, 3.54, 29.09], [-4.95, 3.54, 26.83], [-3.4, 8.39, 26.83], [-3.39, 8.39, 24.58], [-4.95, 3.54, 24.61], [-4.96, 3.55, 22.38], [-3.4, 8.38, 22.33], [-3.38, 8.35, 20.22], [-4.96, 3.54, 20.02], [-2.46, 1.78, 31.16], [-0.91, 6.62, 31.38], [-0.91, 6.63, 29.03], [-2.46, 1.78, 29.09], [-2.46, 1.78, 26.83], [-0.91, 6.63, 26.83], [-0.9, 6.63, 24.57], [-2.46, 1.78, 24.61], [-2.46, 1.77, 22.38], [-0.91, 6.63, 22.35], [-0.89, 6.64, 20.25], [-2.46, 1.79, 20.02], [-7.45, 5.31, 31.16], [1.58, 4.86, 31.38], [1.58, 4.86, 29.03], [-7.45, 5.3, 29.09], [-7.44, 5.3, 26.83], [1.59, 4.86, 26.83], [1.59, 4.86, 24.58], [-7.44, 5.3, 24.61], [-7.44, 5.3, 22.36], [1.59, 4.86, 22.34], [1.61, 4.86, 20.24], [-7.45, 5.3, 20.01], [-3.09, 6.19, 31.16], [-5.27, 5.74, 31.38], [-5.27, 5.75, 29.03], [-3.09, 6.18, 29.09], [-3.08, 6.19, 26.83], [-5.26, 5.74, 26.83], [-5.27, 5.75, 24.58], [-3.09, 6.18, 24.61], [-3.08, 6.18, 22.37], [-5.27, 5.75, 22.34], [-5.29, 5.75, 20.24], [-3.1, 6.17, 20.03], [-0.6, 4.42, 31.16], [-2.77, 3.98, 31.38], [-2.77, 3.98, 29.03], [-0.6, 4.42, 29.09], [-0.59, 4.42, 26.83], [-2.77, 3.98, 26.83], [-2.77, 3.98, 24.57], [-0.59, 4.43, 24.61], [-0.59, 4.43, 22.37], [-2.77, 3.98, 22.35], [-2.79, 3.98, 20.25], [-0.58, 4.44, 20.03], [-5.58, 7.95, 31.16], [-0.28, 2.22, 31.38], [-0.28, 2.22, 29.03], [-5.58, 7.95, 29.09], [-5.58, 7.95, 26.83], [-0.28, 2.22, 26.83], [-0.28, 2.22, 24.57], [-5.58, 7.95, 24.61], [-5.58, 7.95, 22.38], [-0.28, 2.23, 22.33], [-0.3, 2.25, 20.22], [-5.58, 7.95, 20.1]], "largest_force_eV_per_A": 0.063}, "run_times": ["structure search with the learned potential PET-MAD and D3 (102 atoms): 117 s on 16 vCPUs (AMD EPYC).", "r²SCAN+rVV10 relaxation of a slab in our DFT code, 2 runs (72 to 102 atoms): 63 to 401 s each on 16 vCPUs (AMD EPYC, Intel Xeon).", "r²SCAN+rVV10 single point of a slab in our DFT code, 3 runs (30 to 102 atoms): 54 to 178 s each on 16 vCPUs (AMD EPYC, Intel Xeon).", "r²SCAN+rVV10 relaxation of a slab in our DFT code (30 atoms): 177 s on 16 vCPUs (AMD EPYC)."]}